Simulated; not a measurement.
{"formula": "SnP2S6", "space_group": "R3", "property": "relaxed structure and ground state", "method": {"name": "rVV10", "program": "VASP 6.6.1", "in_general": "The crystal is relaxed with density functional theory in VASP, a plane-wave PAW code, using rVV10, a nonlocal van der Waals functional, with spin. DFT starts from a learned potential's guess (PET-MAD or PET-OMat) where that lies near the starting structure, and from the starting structure too where the guess goes far. A few collinear magnetic orders are tried wherever a moment survives, and the relaxation keeps the starting symmetry unless such an order lowers it. All this is at 0 K, for perfectly ordered crystals, without zero-point energy, spin–orbit coupling or a Hubbard U. VASP gives the energies, forces and stresses, and our own optimiser moves the atoms and the cell, with the stress corrected for the finite cutoff."}, "values": {"volume_Å3_per_atom": 23.07, "density_g_per_cm3": 2.98, "formation_energy_eV_per_atom": -0.29, "band_gap_eV": 0.9, "least_direct_gap_eV": 1.15, "magnetic_order": "none"}, "structure": {"cell": {"a": 6.09, "c": 19.39}, "sites": [["Sn", "3a", 0, 0, 0], ["P", "3a", 0, 0, 0.2739], ["P", "3a", 0, 0, 0.3908], ["S", "9b", 0.0092, 0.3424, 0.0863], ["S", "9b", 0.0111, 0.6722, 0.9124]], "relaxed_in": "rVV10", "starting_structure": "a calculated one from the Materials Project", "before_relaxation": {"space_group": "R3", "cell": {"a": 6.059, "c": 20.255}, "sites": [["Sn", "3a", 0, 0, 0], ["P", "3a", 0, 0, 0.2782], ["P", "3a", 0, 0, 0.3877], ["S", "9b", 0.0183, 0.3397, 0.0816], ["S", "9b", 0.0191, 0.6808, 0.9179]]}}, "notes_on_the_results": {"notes": ["Relaxed SnP₂S₆: space group R3, 9 atoms in the primitive cell, 23.07 Å³ per atom, 2.98 g/cm³", "Neighbours: Sn has 6 S at 2.65 Å [SnS₆ octahedron, angles 83 to 98°]. P1 has 3 S at 2.05 Å and 1 P at 2.27 Å. P2 has 3 S at 2.05 Å and 1 P at 2.27 Å. S1 has 1 P at 2.05 Å and 1 Sn at 2.65 Å (P–S–Sn 103°). S2 has 1 P at 2.05 Å and 1 Sn at 2.65 Å (P–S–Sn 103°).", "The strongest bonds, judged by their lengths, form layers, and the shortest contact between those is S–S at 3.69 Å.", "Formation energy: −0.290 eV per atom, from grey Sn (space group Fd-3m), black P (space group Cmce; measured enthalpies usually start from red P or else from white P, which lies higher) and orthorhombic S₈ (space group Fddd).", "Magnetism: no moments survive from a start with parallel spins.", "Band gap (rVV10): 0.90 eV, indirect, from a point near k = (0.67, −0.33, 0.33) to Γ. The least direct gap is 1.15 eV, at a point near k = (0.65, −0.33, 0.34). Here k is in the reciprocal axes of the conventional cell."]}, "run_times": {"this_calculation": ["VASP, rVV10 single point (9 atoms, 25 k-points, spin-polarised, light settings): 23 s on 16 vCPUs (AMD EPYC).", "The learned potential PET-OMat, finite-difference Hessian to precondition DFT's relaxation, 2 runs (9 atoms): 7 to 8 s each on 4 vCPUs (Intel Xeon).", "VASP, rVV10 relaxation, 2 runs (9 atoms): 1.7 min (100 k-points, 3 steps) and 2.4 min (50 k-points, 6 steps) on 16 vCPUs (AMD EPYC).", "VASP, rVV10 single point with band energies (9 atoms, 100 k-points, bands at 147 k-points): 93 s on 16 vCPUs (AMD EPYC).", "Together these used 98 vCPU-minutes."]}}